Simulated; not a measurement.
{"material": "amorphous Ge₃₃Sb₂₆Te₃₀S₁₁", "nominal_atomic_percent": {"Ge": 33.0, "S": 11.0, "Sb": 26.0, "Te": 30.0}, "how_its_cells_were_made": "A learned potential (a NEP) cooled 6 melts of about 100 atoms (starting temperature 1200 K) at 0.7 K/ps, under 0.3 GPa, and another, PET-MAD, annealed them. VASP, in r²SCAN+rVV10 without spin, then relaxed each glass's atoms and volume at 0 K. The melts were cooled under a load, which was chosen to bring six trial glasses near their measured densities. So fast a quench leaves more disorder than a real glass has, and the composition may really crystallise or unmix.", "cell": "Number 2 of 6. One cell's values scatter about the glass's.", "atoms_in_the_cell": {"Ge": 33, "S": 11, "Sb": 26, "Te": 30}, "structure": {"method": "A learned potential's quench, last relaxed in r²SCAN+rVV10 by our DFT code.", "cubic_cell_side_angstrom": 14.298, "positions_angstrom": {"Ge": [[8.56, 8.13, 4.23], [8.53, 13.44, 0.1], [4.24, 12.05, 5.72], [0.8, 9.2, 8.5], [6.03, 2.74, 12.69], [6.35, 13.25, 11.08], [2.37, 3.32, 11.92], [8.75, 5.87, 12.19], [4.79, 8.99, 3.1], [10.26, 9.49, 0.29], [5.2, 13.87, 0.23], [12.6, 13.72, 7.29], [13.97, 10.27, 0.31], [3.91, 1.86, 6.22], [13.4, 2.9, 9.95], [12.08, 3.08, 3.13], [12.33, 6.87, 5.92], [13.44, 5.17, 3.14], [6.08, 2.57, 10.02], [13.64, 1.2, 2.38], [3.48, 10.25, 14.01], [5.4, 8.44, 11.57], [10.21, 11.9, 13.27], [10.23, 2.96, 4.97], [7.0, 0.45, 13.01], [4.83, 0.01, 4.67], [12.76, 7.51, 2.33], [1.84, 11.31, 5.76], [7.13, 0.17, 5.99], [7.15, 12.4, 7.5], [9.71, 13.08, 4.04], [4.15, 3.97, 1.22], [3.71, 3.57, 9.8]], "S": [[3.16, 3.83, 5.34], [0.45, 2.2, 0.65], [9.36, 0.64, 5.51], [8.32, 3.78, 3.89], [14.24, 5.83, 5.18], [4.89, 0.61, 10.31], [8.03, 13.84, 9.23], [3.79, 2.49, 13.58], [4.84, 12.72, 7.79], [8.64, 9.4, 2.11], [1.44, 9.14, 6.32]], "Sb": [[7.25, 1.96, 2.68], [1.15, 5.51, 13.06], [9.18, 7.66, 8.51], [10.95, 1.81, 9.31], [12.59, 9.56, 5.58], [3.52, 6.28, 9.68], [8.53, 10.86, 11.36], [11.63, 5.98, 8.36], [2.72, 8.47, 11.75], [11.47, 13.57, 11.43], [5.03, 4.99, 4.22], [3.65, 11.26, 2.25], [10.63, 4.04, 1.01], [2.4, 1.59, 8.47], [1.25, 4.36, 1.45], [0.95, 11.73, 3.26], [4.6, 7.91, 7.42], [6.72, 7.88, 1.43], [0.59, 12.81, 14.03], [1.27, 0.22, 4.02], [0.45, 3.58, 7.72], [12.01, 2.48, 13.3], [5.91, 5.88, 12.0], [10.02, 12.25, 9.29], [13.94, 12.11, 11.29], [9.79, 3.93, 7.56]], "Te": [[0.63, 1.28, 11.4], [4.11, 6.42, 14.3], [6.23, 9.87, 13.67], [6.35, 9.33, 9.26], [0.96, 8.28, 1.38], [12.86, 4.82, 11.77], [13.21, 1.83, 6.15], [7.86, 5.37, 9.66], [9.72, 0.75, 1.86], [2.66, 10.49, 9.78], [10.47, 6.17, 4.21], [13.11, 9.52, 12.25], [5.97, 10.04, 5.24], [6.52, 6.11, 6.41], [0.7, 6.68, 9.1], [3.7, 12.6, 12.74], [12.58, 9.94, 8.42], [3.66, 0.69, 2.35], [12.33, 12.99, 4.69], [0.94, 12.96, 7.56], [11.42, 6.73, 0.15], [3.16, 7.07, 3.89], [9.59, 2.57, 11.72], [6.69, 12.36, 1.77], [9.79, 9.99, 5.75], [9.89, 8.31, 11.18], [11.97, 10.36, 2.12], [7.08, 3.88, 0.6], [12.44, 13.72, 0.8], [6.38, 2.44, 7.01]]}}, "density": {"method": "The volume that VASP's r²SCAN+rVV10 gave after the learned potential's quench.", "known_error": "It was about 4% under the measured density in 32 chalcogenide glasses and films.", "g_per_cm3": 5.53}, "thermal_conductivity": {"method": "Calculated by the harmonic theory of Allen and Feldman, in r²SCAN+rVV10 without spin, by our plane-wave PAW DFT code. That relaxed the cell's atoms again at its volume, to 0.003 eV/Å, and found its force constants by perturbation theory, at 300 eV and Γ. They were interpolated to 4×4×4 wavevectors. The long-ranged forces of the Born charges are left out in this cell, where the filled and empty levels at that k-point, which may be a defect's, lie within 0.5 eV, and the levels there are smeared by 0.05 eV. A mode's diffusivity sums its couplings to the others by the heat flux, and we gave that sum's delta function a Gaussian's standard deviation of 0.36 meV, which is four spacings of the lower half of the modes. The modes have Bose–Einstein statistics, and the structure is frozen at every temperature. Anharmonicity, the long free paths of sound waves, any electrons' heat and a film's interfaces are left out.", "known_error": "It usually reads low, and it failed its check on changes. For about 35 chalcogenide glasses and films at room temperature, it gave a median of about 0.75 of the measured value, and 0.6 to 1.15 for eight in ten. Most bulk selenides read about 0.7, as did Ge₂Sb₂Te₅, the best-measured film, while one laboratory's films and two Te-rich glasses mostly read high. It followed the changes among bulk Ge–Ga–Se glasses, but among like tellurides it did worse than assuming none. Other temperatures are unchecked, and many such glasses soften or crystallise below 600 K.", "at_300_k_w_per_m_k": 0.172, "along_x_y_and_z_at_300_k_w_per_m_k": [0.172, 0.175, 0.169], "by_temperature_w_per_m_k": {"100 K": 0.159, "150 K": 0.167, "200 K": 0.17, "250 K": 0.171, "300 K": 0.172, "400 K": 0.173, "500 K": 0.173, "600 K": 0.173}}, "run_times": ["r²SCAN+rVV10 relaxation, perturbation theory and Allen–Feldman sums in our DFT code (100 atoms): 882 s on 16 vCPUs (AMD EPYC)."]}